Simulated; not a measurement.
{"material": "HfSn on c-BN(001)", "family": "contacts to nitride semiconductors", "design": {"semiconductor": "c-BN", "face": "(001)", "contact": "HfSn"}, "name": "HfSn on c-BN(001)", "semiconductor": "c-BN", "semiconductor_face": "(001)", "contact": "HfSn", "contact_structure": "relaxed from COD 2310242", "contact_space_group": "P2_13", "spin": "none, so any magnetic order is left out", "terminating_element": null, "segregated_element": null, "method": "Periodic cells of alternating semiconductor and contact, each with two interfaces and its own orientation of the contact, which takes the strain. The learned potential PET-MAD chose each cell's endings and arrangement. Our DFT code then relaxed all but the semiconductor's middle in r²SCAN (PAW, 480 eV). A barrier joins r²SCAN's Fermi level to the bulk's HSE06 band edges through the electrostatic potential in that middle, with spin–orbit coupling in the valence edge. It and the interface energy are means of the cell's two interfaces. The interface energy is against the bulk semiconductor and the strained contact, whose strain energy is the learned potential's, at the chemical potentials given, which are in the middle of any range that is left free, and against the pure element for any added atoms. That with no reservoir has each cell at the potentials that favour it least, of those that the two crystals allow. A relaxation has settled once its forces are under 0.12 eV/Å and the next step promises under 0.03 eV, or once they are under 0.35 eV/Å and two steps have gained under 0.03 eV.", "check_against_measurements": {"summary": "This method failed its comparison with measurements on such contacts. Against published electron barriers of 13 contacts on GaN and AlN, it was 1.16 eV off (root mean square), though studies of n-type and p-type layers differ by more than that among themselves. Within one study, the difference between two contacts was 1.00 eV off, which is worse than the 0.42 eV of predicting none. AlGaN₂, BN, most compounds and interface energies are unchecked. That comparison came before the search was made to favour stoichiometric faces, and a rerun of most of its cases was still worse than predicting none. The calculated gaps of GaN and AlN are 3.15 and 5.61 eV, against a measured 3.43 (Liu et al., MRS Proceedings) and 6.02 (Physical Review B 82, 075208, 2010). So these values are this method's, and aren't known to be a real contact's.", "properties": {}}, "notes": ["every interface is clean and at 0 K; the search lets the outer 3 to 4 Å of each crystal mix, which for a reactive metal can take up most or all of the contact, as that may be only 11 Å thick", "the search is short and can miss the lowest arrangement, and the barriers have no image lowering or band bending", "the k-mesh is shifted to leave out the zone's centre, so states at a band's very edge aren't sampled; a negative barrier means that the Fermi level lies in the band, and its size is rough", "VASP supplied the band edges' small steps from the k-mesh to the true extrema, and the spin–orbit shift", "in choosing the cells, any more or less N than a stoichiometric face has was priced at whichever end of the semiconductor's range of chemical potentials favours it least"], "electron_barrier_eV": 2.54, "hole_barrier_eV": 3.24, "hse06_band_gap_eV": 5.78, "interface_energy_J_per_m2": 2.82, "interface_energy_with_no_reservoir_J_per_m2": 3.56, "values_are": "means over the cells", "cells_without_a_result": 0, "barrier_standard_error_eV": 0.47, "barrier_standard_error_is": "from the difference between a cell's two interfaces", "chemical_potentials_against_the_elements_eV": {"B": -1.32, "N": -1.32, "Hf": -0.36, "Sn": -0.36}, "cells": [{"contact_face": "(100)", "contact_strains_percent": [1.2, 1.2], "area_angstrom2": 32.6, "formula": "B45Hf11N47Sn9", "electron_barrier_eV": 2.62, "hole_barrier_eV": 3.16, "interface_energy_J_per_m2": 2.71, "rough_electron_barriers_at_the_semiconductors_upper_and_lower_faces_from_the_field_in_its_middle_eV": [3.27, 1.97], "k_mesh": [6, 6, 1], "largest_force_eV_per_angstrom": 0.336, "relaxation_settled": true, "thickest_mixed_layer_angstrom": 0.0, "contact_atoms": 20, "contact_atoms_over_3.6_angstrom_from_the_semiconductors": 12, "structure_from_the_learned_potential": {"lattice_angstrom": [[2.555, 5.11, 0.0], [-5.11, 2.555, 0.0], [1.927, -0.649, 30.977]], "species": ["Sn", "Hf", "Sn", "Sn", "Hf", "Hf", "N", "N", "N", "N", "B", "B", "B", "B", "B", "N", "N", "N", "N", "N", "B", "B", "B", "B", "B", "N", "N", "N", "N", "N", "B", "B", "B", "B", "B", "N", "N", "N", "N", "N", "B", "B", "B", "B", "B", "N", "N", "N", "N", "N", "B", "B", "B", "B", "B", "N", "N", "N", "N", "N", "B", "B", "B", "B", "B", "N", "N", "N", "N", "N", "B", "B", "B", "B", "B", "N", "N", "N", "N", "N", "B", "B", "B", "B", "B", "N", "N", "N", "N", "N", "B", "B", "B", "B", "B", "N", "N", "N", "Sn", "Hf", "Hf", "Hf", "Hf", "Sn", "Sn", "Hf", "Hf", "Sn", "Sn", "Hf", "Hf", "Sn"], "cartesian_positions_angstrom": [[0.874, 2.154, -12.887], [-1.93, 6.759, -12.854], [0.234, 4.716, -11.145], [-2.752, 2.966, -10.935], [-2.414, 5.917, -9.634], [-0.15, 1.732, -9.628], [2.5, 5.108, -8.534], [1.267, 2.558, -8.179], [-1.278, 2.477, -8.106], [-1.27, 5.211, -8.117], [-2.58, 5.081, -7.285], [0.022, 2.588, -7.277], [2.537, 5.112, -7.152], [-0.299, 5.137, -7.109], [-2.252, 2.539, -7.107], [-2.568, 3.807, -6.348], [0.005, 3.865, -6.344], [-0.001, 6.394, -6.329], [0.016, 1.267, -6.312], [-2.571, 6.395, -6.32], [-3.83, 3.82, -5.398], [1.273, 3.843, -5.397], [-1.278, 3.832, -5.389], [-1.306, 6.404, -5.384], [-1.25, 1.264, -5.38], [1.277, 2.553, -4.522], [-1.284, 5.112, -4.522], [-1.269, 2.553, -4.52], [-3.831, 2.552, -4.508], [1.275, 5.112, -4.508], [0.001, 5.111, -3.599], [-2.553, 2.555, -3.599], [-2.563, 5.111, -3.602], [-0.0, 0.0, -3.594], [0.009, 2.554, -3.601], [0.0, 6.387, -2.71], [-2.555, 3.832, -2.71], [-2.555, 6.387, -2.71], [0.0, 1.278, -2.71], [0.0, 3.832, -2.71], [1.278, 3.832, -1.807], [-1.278, 1.278, -1.807], [-1.278, 3.832, -1.807], [-1.278, 6.387, -1.807], [-3.832, 3.832, -1.807], [1.278, 5.11, -0.903], [-1.278, 2.555, -0.903], [-1.278, 5.11, -0.903], [-3.832, 2.555, -0.903], [-3.832, 5.11, -0.903], [-2.555, 5.11, 0.0], [0.0, 0.0, 0.0], [0.0, 2.555, 0.0], [0.0, 5.11, 0.0], [-2.555, 2.555, 0.0], [-2.555, 6.387, 0.903], [0.0, 1.278, 0.903], [0.0, 3.832, 0.903], [0.0, 6.387, 0.903], [-2.555, 3.832, 0.903], [-1.278, 3.832, 1.807], [-1.278, 6.387, 1.807], [-3.832, 3.832, 1.807], [1.278, 3.832, 1.807], [-1.278, 1.278, 1.807], [-1.278, 5.11, 2.71], [-3.832, 2.555, 2.71], [-3.832, 5.11, 2.71], [1.278, 5.11, 2.71], [-1.278, 2.555, 2.71], [-0.006, 2.552, 3.609], [-0.003, 5.11, 3.59], [-2.549, 2.562, 3.6], [-2.547, 5.109, 3.61], [-0.002, -0.007, 3.613], [-2.565, 1.28, 4.486], [0.007, 1.27, 4.511], [-2.536, 3.835, 4.513], [-0.002, 3.84, 4.51], [-2.56, 6.378, 4.528], [-1.301, 1.281, 5.37], [-3.799, 3.822, 5.388], [-1.272, 6.406, 5.4], [1.251, 3.812, 5.415], [-1.253, 3.832, 5.431], [1.237, 5.108, 6.286], [-3.801, 2.571, 6.296], [-3.838, 5.067, 6.321], [-1.268, 2.534, 6.332], [-1.267, 5.14, 6.351], [-0.0, 0.073, 7.113], [-0.007, 2.153, 7.154], [0.002, 5.354, 7.171], [-2.582, 5.16, 7.261], [-2.528, 2.629, 7.286], [-2.633, 6.517, 8.089], [-2.506, 3.933, 8.161], [-2.483, 1.351, 8.179], [0.28, 3.307, 9.06], [-0.738, 0.614, 9.339], [-1.473, 5.625, 9.661], [-2.644, 2.999, 10.011], [0.53, 2.768, 11.757], [-2.238, 7.375, 11.92], [-1.853, 4.268, 12.573], [-2.111, 1.114, 12.592], [-4.182, 3.651, 14.423], [1.083, 4.062, 14.552], [-1.775, 2.246, 15.33], [-1.488, 5.372, 15.441], [0.353, 3.019, 17.23], [-5.041, 2.567, 17.088]]}, "structure_relaxed_in_r2scan": {"lattice_angstrom": [[2.555, 5.11, 0.0], [-5.11, 2.555, 0.0], [1.55, -0.923, 30.932]], "species": ["Sn", "Hf", "Sn", "Sn", "Hf", "Hf", "N", "N", "N", "N", "B", "B", "B", "B", "B", "N", "N", "N", "N", "N", "B", "B", "B", "B", "B", "N", "N", "N", "N", "N", "B", "B", "B", "B", "B", "N", "N", "N", "N", "N", "B", "B", "B", "B", "B", "N", "N", "N", "N", "N", "B", "B", "B", "B", "B", "N", "N", "N", "N", "N", "B", "B", "B", "B", "B", "N", "N", "N", "N", "N", "B", "B", "B", "B", "B", "N", "N", "N", "N", "N", "B", "B", "B", "B", "B", "N", "N", "N", "N", "N", "B", "B", "B", "B", "B", "N", "N", "N", "Sn", "Hf", "Hf", "Hf", "Hf", "Sn", "Sn", "Hf", "Hf", "Sn", "Sn", "Hf", "Hf", "Sn"], "cartesian_positions_angstrom": [[1.106, 2.357, -12.842], [-1.666, 6.873, -12.882], [0.25, 4.7, -11.15], [-2.65, 3.088, -10.897], [-2.404, 5.928, -9.664], [-0.141, 1.734, -9.634], [2.556, 5.111, -8.521], [1.273, 2.568, -8.179], [-1.266, 2.471, -8.096], [-1.275, 5.199, -8.12], [-2.576, 5.078, -7.305], [0.03, 2.593, -7.29], [2.56, 5.11, -7.147], [-0.289, 5.132, -7.141], [-2.257, 2.532, -7.124], [-2.554, 3.805, -6.345], [0.001, 3.869, -6.34], [-0.001, 6.383, -6.336], [0.021, 1.27, -6.309], [-2.573, 6.395, -6.313], [-3.824, 3.816, -5.424], [1.273, 3.847, -5.421], [-1.277, 3.832, -5.407], [-1.304, 6.403, -5.4], [-1.25, 1.27, -5.4], [1.279, 2.552, -4.528], [-1.28, 5.112, -4.522], [-1.267, 2.556, -4.516], [-3.828, 2.554, -4.503], [1.274, 5.116, -4.508], [-0.0, 5.111, -3.607], [-2.55, 2.553, -3.607], [-2.557, 5.111, -3.615], [-0.0, -0.0, -3.603], [0.01, 2.554, -3.611], [0.0, 6.387, -2.71], [-2.555, 3.832, -2.71], [-2.555, 6.387, -2.71], [0.0, 1.278, -2.71], [0.0, 3.832, -2.71], [1.278, 3.832, -1.807], [-1.278, 1.278, -1.807], [-1.278, 3.832, -1.807], [-1.278, 6.387, -1.807], [-3.832, 3.832, -1.807], [1.278, 5.11, -0.903], [-1.278, 2.555, -0.903], [-1.278, 5.11, -0.903], [-3.832, 2.555, -0.903], [-3.832, 5.11, -0.903], [-2.555, 5.11, 0.0], [0.0, 0.0, 0.0], [0.0, 2.555, 0.0], [0.0, 5.11, 0.0], [-2.555, 2.555, 0.0], [-2.555, 6.387, 0.903], [0.0, 1.278, 0.903], [0.0, 3.832, 0.903], [0.0, 6.387, 0.903], [-2.555, 3.832, 0.903], [-1.278, 3.832, 1.807], [-1.278, 6.387, 1.807], [-3.832, 3.832, 1.807], [1.278, 3.832, 1.807], [-1.278, 1.278, 1.807], [-1.278, 5.11, 2.71], [-3.832, 2.555, 2.71], [-3.832, 5.11, 2.71], [1.278, 5.11, 2.71], [-1.278, 2.555, 2.71], [-0.003, 2.554, 3.613], [-0.003, 5.112, 3.611], [-2.551, 2.559, 3.612], [-2.55, 5.103, 3.623], [-0.003, -0.0, 3.622], [-2.562, 1.282, 4.498], [-0.0, 1.28, 4.506], [-2.539, 3.83, 4.527], [-0.001, 3.833, 4.513], [-2.561, 6.381, 4.526], [-1.304, 1.275, 5.391], [-3.81, 3.824, 5.406], [-1.268, 6.398, 5.424], [1.248, 3.821, 5.431], [-1.248, 3.838, 5.456], [1.24, 5.116, 6.296], [-3.802, 2.568, 6.306], [-3.846, 5.076, 6.32], [-1.267, 2.536, 6.334], [-1.268, 5.147, 6.369], [-0.0, 0.056, 7.11], [-0.008, 2.183, 7.15], [0.011, 5.294, 7.255], [-2.585, 5.155, 7.263], [-2.529, 2.632, 7.3], [-2.647, 6.531, 8.106], [-2.53, 3.938, 8.158], [-2.455, 1.388, 8.193], [0.277, 3.443, 8.981], [-0.607, 0.714, 9.32], [-1.448, 5.648, 9.657], [-2.58, 2.99, 10.002], [0.479, 2.811, 11.69], [-2.205, 7.372, 11.868], [-1.888, 4.347, 12.549], [-2.072, 1.139, 12.577], [-4.245, 3.706, 14.353], [1.079, 4.086, 14.557], [-1.902, 2.165, 15.346], [-1.548, 5.258, 15.459], [0.2, 2.918, 17.187], [-4.996, 2.488, 17.083]]}}, {"contact_face": "(100)", "contact_strains_percent": [1.2, 1.2], "area_angstrom2": 32.6, "formula": "B45Hf10N47Sn10", "electron_barrier_eV": 2.46, "hole_barrier_eV": 3.32, "interface_energy_J_per_m2": 2.94, "rough_electron_barriers_at_the_semiconductors_upper_and_lower_faces_from_the_field_in_its_middle_eV": [1.77, 3.15], "k_mesh": [6, 6, 1], "largest_force_eV_per_angstrom": 0.273, "relaxation_settled": true, "thickest_mixed_layer_angstrom": 0.0, "contact_atoms": 20, "contact_atoms_over_3.6_angstrom_from_the_semiconductors": 14, "structure_from_the_learned_potential": {"lattice_angstrom": [[2.555, 5.11, 0.0], [-5.11, 2.555, 0.0], [0.223, 1.166, 31.48]], "species": ["Sn", "Hf", "Sn", "Hf", "Hf", "Sn", "N", "N", "N", "B", "B", "B", "B", "B", "N", "N", "N", "N", "N", "B", "B", "B", "B", "B", "N", "N", "N", "N", "N", "B", "B", "B", "B", "B", "N", "N", "N", "N", "N", "B", "B", "B", "B", "B", "N", "N", "N", "N", "N", "B", "B", "B", "B", "B", "N", "N", "N", "N", "N", "B", "B", "B", "B", "B", "N", "N", "N", "N", "N", "B", "B", "B", "B", "B", "N", "N", "N", "N", "N", "B", "B", "B", "B", "B", "N", "N", "N", "N", "N", "B", "B", "B", "B", "B", "N", "N", "N", "N", "Hf", "Hf", "Sn", "Sn", "Hf", "Sn", "Hf", "Sn", "Sn", "Hf", "Hf", "Sn", "Sn", "Hf"], "cartesian_positions_angstrom": [[-0.424, 1.363, -11.783], [-2.629, 3.53, -11.799], [-1.557, 6.069, -10.803], [0.781, 3.949, -9.789], [-4.56, 3.401, -9.161], [-1.754, 2.998, -9.092], [-1.192, 5.02, -8.184], [1.436, 5.14, -8.136], [-3.814, 5.084, -8.124], [-2.474, 5.099, -7.317], [0.045, 5.135, -7.328], [-2.975, 2.571, -7.179], [-5.048, 2.524, -7.091], [0.24, 2.561, -7.096], [-0.033, 6.397, -6.374], [0.013, 3.826, -6.338], [-2.588, 3.825, -6.328], [-2.536, 6.347, -6.293], [-0.013, 1.31, -6.281], [-1.292, 3.815, -5.428], [-1.305, 1.307, -5.424], [-1.28, 6.36, -5.401], [1.294, 3.828, -5.396], [-3.82, 3.849, -5.367], [1.271, 5.118, -4.537], [-1.278, 5.096, -4.518], [-3.835, 2.55, -4.515], [-1.285, 2.557, -4.511], [-3.832, 5.116, -4.494], [0.002, 5.108, -3.616], [-2.563, 2.556, -3.604], [-2.554, 5.108, -3.598], [-0.005, 0.0, -3.615], [-0.003, 2.558, -3.598], [0.0, 6.387, -2.71], [-2.555, 3.832, -2.71], [-2.555, 6.387, -2.71], [0.0, 1.278, -2.71], [0.0, 3.832, -2.71], [1.278, 3.832, -1.807], [-1.278, 1.278, -1.807], [-1.278, 3.832, -1.807], [-1.278, 6.387, -1.807], [-3.832, 3.832, -1.807], [1.278, 5.11, -0.903], [-1.278, 2.555, -0.903], [-1.278, 5.11, -0.903], [-3.832, 2.555, -0.903], [-3.832, 5.11, -0.903], [-2.555, 5.11, 0.0], [0.0, 0.0, 0.0], [0.0, 2.555, 0.0], [0.0, 5.11, 0.0], [-2.555, 2.555, 0.0], [-2.555, 6.387, 0.903], [0.0, 1.278, 0.903], [0.0, 3.832, 0.903], [0.0, 6.387, 0.903], [-2.555, 3.832, 0.903], [-1.278, 3.832, 1.807], [-1.278, 6.387, 1.807], [-3.832, 3.832, 1.807], [1.278, 3.832, 1.807], [-1.278, 1.278, 1.807], [-1.278, 5.11, 2.71], [-3.832, 2.555, 2.71], [-3.832, 5.11, 2.71], [1.278, 5.11, 2.71], [-1.278, 2.555, 2.71], [-0.001, 2.556, 3.591], [0.002, 5.114, 3.601], [-2.554, 2.544, 3.603], [-2.555, 5.103, 3.592], [0.002, -0.001, 3.589], [-2.557, 6.38, 4.5], [-0.001, 1.279, 4.501], [0.001, 3.835, 4.512], [-2.554, 3.825, 4.518], [-0.001, 6.382, 4.522], [-1.274, 3.826, 5.383], [1.288, 3.846, 5.379], [-3.849, 3.8, 5.377], [-1.265, 1.276, 5.4], [-1.287, 6.379, 5.396], [1.287, 5.112, 6.319], [-3.838, 2.535, 6.319], [-1.24, 2.544, 6.348], [1.276, 2.55, 6.332], [-1.304, 5.116, 6.344], [-2.574, 4.816, 7.098], [0.022, 2.857, 7.116], [-2.555, 7.627, 7.156], [-2.518, 2.537, 7.255], [-0.025, 5.119, 7.265], [-2.631, 3.845, 8.103], [0.058, 3.822, 8.125], [-2.533, 1.27, 8.162], [-2.564, 7.535, 8.546], [-3.362, 2.685, 9.557], [0.777, 5.007, 9.603], [0.523, 1.913, 11.596], [-1.485, 4.416, 11.538], [-2.606, 1.753, 12.465], [1.84, 4.496, 12.457], [-2.547, 4.825, 14.26], [-0.508, 2.565, 14.447], [-3.672, 2.098, 15.241], [0.891, 5.009, 15.303], [0.809, 1.801, 16.96], [-1.326, 4.233, 17.027], [2.014, 4.466, 18.012], [-2.492, 1.683, 18.089]]}, "structure_relaxed_in_r2scan": {"lattice_angstrom": [[2.555, 5.11, 0.0], [-5.11, 2.555, 0.0], [0.327, 1.093, 31.516]], "species": ["Sn", "Hf", "Sn", "Hf", "Hf", "Sn", "N", "N", "N", "B", "B", "B", "B", "B", "N", "N", "N", "N", "N", "B", "B", "B", "B", "B", "N", "N", "N", "N", "N", "B", "B", "B", "B", "B", "N", "N", "N", "N", "N", "B", "B", "B", "B", "B", "N", "N", "N", "N", "N", "B", "B", "B", "B", "B", "N", "N", "N", "N", "N", "B", "B", "B", "B", "B", "N", "N", "N", "N", "N", "B", "B", "B", "B", "B", "N", "N", "N", "N", "N", "B", "B", "B", "B", "B", "N", "N", "N", "N", "N", "B", "B", "B", "B", "B", "N", "N", "N", "N", "Hf", "Hf", "Sn", "Sn", "Hf", "Sn", "Hf", "Sn", "Sn", "Hf", "Hf", "Sn", "Sn", "Hf"], "cartesian_positions_angstrom": [[-0.745, 1.117, -11.747], [-2.876, 3.581, -11.864], [-1.717, 6.068, -10.838], [0.687, 4.074, -9.662], [-4.584, 3.422, -9.209], [-1.784, 2.882, -9.151], [-1.162, 4.999, -8.218], [1.447, 5.162, -8.08], [-3.814, 5.089, -8.126], [-2.468, 5.101, -7.35], [0.044, 5.131, -7.302], [-2.943, 2.568, -7.181], [-5.02, 2.542, -7.093], [0.231, 2.564, -7.106], [-0.031, 6.397, -6.354], [0.018, 3.832, -6.336], [-2.573, 3.834, -6.34], [-2.526, 6.36, -6.298], [-0.004, 1.314, -6.266], [-1.283, 3.816, -5.448], [-1.299, 1.308, -5.432], [-1.276, 6.356, -5.412], [1.298, 3.826, -5.418], [-3.816, 3.859, -5.386], [1.274, 5.114, -4.531], [-1.274, 5.093, -4.516], [-3.828, 2.557, -4.511], [-1.285, 2.563, -4.516], [-3.824, 5.121, -4.492], [0.003, 5.104, -3.624], [-2.556, 2.556, -3.615], [-2.548, 5.109, -3.608], [-0.001, 0.003, -3.625], [-0.002, 2.558, -3.612], [0.0, 6.387, -2.71], [-2.555, 3.832, -2.71], [-2.555, 6.387, -2.71], [0.0, 1.278, -2.71], [0.0, 3.832, -2.71], [1.278, 3.832, -1.807], [-1.278, 1.278, -1.807], [-1.278, 3.832, -1.807], [-1.278, 6.387, -1.807], [-3.832, 3.832, -1.807], [1.278, 5.11, -0.903], [-1.278, 2.555, -0.903], [-1.278, 5.11, -0.903], [-3.832, 2.555, -0.903], [-3.832, 5.11, -0.903], [-2.555, 5.11, 0.0], [0.0, 0.0, 0.0], [0.0, 2.555, 0.0], [0.0, 5.11, 0.0], [-2.555, 2.555, 0.0], [-2.555, 6.387, 0.903], [0.0, 1.278, 0.903], [0.0, 3.832, 0.903], [0.0, 6.387, 0.903], [-2.555, 3.832, 0.903], [-1.278, 3.832, 1.807], [-1.278, 6.387, 1.807], [-3.832, 3.832, 1.807], [1.278, 3.832, 1.807], [-1.278, 1.278, 1.807], [-1.278, 5.11, 2.71], [-3.832, 2.555, 2.71], [-3.832, 5.11, 2.71], [1.278, 5.11, 2.71], [-1.278, 2.555, 2.71], [0.002, 2.561, 3.611], [0.003, 5.118, 3.612], [-2.554, 2.55, 3.611], [-2.555, 5.108, 3.61], [0.001, 0.001, 3.604], [-2.548, 6.386, 4.507], [0.011, 1.282, 4.508], [0.004, 3.845, 4.517], [-2.548, 3.824, 4.519], [0.003, 6.39, 4.52], [-1.27, 3.836, 5.404], [1.293, 3.865, 5.392], [-3.837, 3.807, 5.402], [-1.256, 1.28, 5.414], [-1.278, 6.383, 5.418], [1.298, 5.127, 6.308], [-3.826, 2.537, 6.308], [-1.238, 2.552, 6.334], [1.287, 2.567, 6.322], [-1.297, 5.119, 6.334], [-2.568, 4.846, 7.124], [0.03, 2.865, 7.133], [-2.542, 7.613, 7.161], [-2.505, 2.536, 7.279], [-0.018, 5.135, 7.294], [-2.623, 3.842, 8.089], [0.068, 3.846, 8.119], [-2.505, 1.28, 8.177], [-2.533, 7.485, 8.535], [-3.335, 2.725, 9.587], [0.819, 5.015, 9.638], [0.274, 1.984, 11.419], [-1.655, 4.499, 11.517], [-2.668, 1.759, 12.543], [1.648, 4.442, 12.492], [-2.621, 4.779, 14.254], [-0.574, 2.492, 14.411], [-3.845, 2.132, 15.19], [0.765, 4.977, 15.343], [0.676, 1.838, 16.987], [-1.422, 4.261, 17.047], [1.789, 4.542, 18.172], [-2.687, 1.75, 18.015]]}}], "notes_on_the_results": {"notes": ["the search could add or remove atoms at the chemical potentials given, as if from a reservoir, and the interface energy includes what that gained; had the two crystals been their only source, with pure elements left over, the same cells would give 3.56 J/m², or less if those elements reacted in turn"]}, "run_times": ["structure search with the learned potential PET-MAD, 2 runs (112 atoms): 482 to 817 s each on 16 vCPUs (AMD EPYC).", "r²SCAN relaxation in our DFT code, 2 runs (112 atoms): 182 to 201 s each on 16 vCPUs (Intel Xeon).", "r²SCAN single point in our DFT code (112 atoms): 416 s on 16 vCPUs (Intel Xeon).", "r²SCAN single point in our DFT code (112 atoms): 148 s on 16 vCPUs (Intel Xeon)."]}